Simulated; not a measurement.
{"formula": "K2FeSe2", "space_group": "Ibam", "property": "band gap", "method": {"name": "HSE06, without phonons or spin–orbit coupling", "program": "dft", "known_error": "In our tests on 44 magnetic insulators of 3d metals, HSE06 missed the measured gap, mostly an edge of absorption, by 0.7 eV on average, and was usually too wide."}, "notes": ["Whether the gap is direct is judged in the zone of the magnetic cell, which is twice as large as the crystal's primitive cell and folds its bands.", "HSE06 can open a false gap in a magnetic chalcogenide, pnictide or intermetallic compound of V, Cr, Fe, Co or Ni that is really a metal, or make a real gap far too wide: in one of our tests three times the measured one.", "The remaining notes are on the crystal's structure and ground state.", "r²SCAN+rVV10 can choose the wrong magnetic order, or give one to a crystal that really has none.", "r²SCAN puts the magnetic metals Cr, Fe and Co too low in energy beside many of their compounds, so this crystal's energy above the hull may be too high."], "structure": {"cell": {"a": 6.999, "b": 13.13, "c": 6.159}, "sites": [["K", "8j", 0.1664, 0.3542, 0], ["Fe", "4a", 0, 0, 0.25], ["Se", "8j", 0.1937, 0.1044, 0]], "relaxed_in": "r²SCAN+rVV10", "starting_structure": "a calculated one from the Open Quantum Materials Database"}, "values": {"band_gap_eV": 1.84, "gap_type": "indirect, but nearly direct", "least_direct_gap_eV": 1.87}, "ground_state": {"method": "r²SCAN+rVV10", "program": "dft", "energy_above_hull_meV_per_atom": 11, "band_gap_eV": 1.26, "magnetic_order": "antiferromagnetic"}, "run_times": {"this_property": ["HSE06 single point with band energies (20 atoms, 18 k-points, bands at 8 k-points, spin-polarised): 44 s on 32 vCPUs (AMD EPYC)."]}}